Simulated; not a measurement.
{"formula": "BeAlSiO4(OH)", "space_group": "P2_1/c", "property": "the electronic and static permittivities, Born charges and optical vibrations at Γ", "method": {"name": "a repeat of the dielectric response, starting from the crystal as relaxed in r²SCAN", "program": "VASP 6.6.1", "run_in": "r²SCAN", "the_first_calculation_was_run_in": "r²SCAN", "as_run": ["VASP calculated the response to a field from finite fields, and the vibrations at Γ from displacements in r²SCAN, for the crystal as our DFT code relaxed it."], "by_quantity": ["birefringence: r²SCAN, of the electrons alone, at long wavelengths; in size", "refractive index: r²SCAN, of the electrons alone, at long wavelengths"], "the_first_calculation_in_general": "Perturbation theory gives the electronic permittivity and, except in most magnets, the Born charges. Where it can't take the ground state's functional, another stands in. Harmonic vibrations give the ions' part. Against measurements, r²SCAN's electronic permittivity was typically 5% off (HSE06's 2%), at worst 31% high or 66% low, and the top frequency 3%. Across 120 crystals, r²SCAN's static permittivity was typically 4% off below 20, and 21% above. Our DFT code gives the electrons' response and force constants. A repeat uses VASP. Our own scripts take slopes where runs give only forces or Berry phases, impose symmetry and sum rules, find the modes, and apply Gonze and Lee's formulas.", "caveats": ["VASP's response to a field is on a fixed k-mesh, and unlike our DFT code's has no test of its own error."]}, "notes": ["VASP calculated the response to a field from finite fields, and the vibrations at Γ from displacements in r²SCAN, for the crystal as our DFT code relaxed it.", "VASP's response to a field is on a fixed k-mesh, and unlike our DFT code's has no test of its own error. We set its finite fields up to 2.5 times as strong as those from which VASP warns of tunnelling."], "values": {"electronic_permittivity": 2.73, "static_permittivity": 6.5, "refractive_index": 1.654, "birefringence": 0.019, "lowest_optical_vibration_at_Γ_in_cm⁻¹": 91, "highest_vibration_at_Γ_without_the_longitudinal_shift_in_cm⁻¹": 3711, "highest_vibration_at_Γ_with_the_longitudinal_shift_in_cm⁻¹": 3711}, "structure": {"cell": {"a": 4.632, "b": 14.327, "c": 4.778, "beta": 100.27}, "sites": [["Be", "4e", 0.043, 0.1989, 0.3263], ["Al", "4e", 0.4574, 0.555, 0.2486], ["H", "4e", 0.5119, 0.2046, 0.4776], ["Si", "4e", 0.0362, 0.6003, 0.6771], ["O", "4e", 0.0261, 0.7002, 0.8435], ["O", "4e", 0.1517, 0.6229, 0.3789], ["O", "4e", 0.2631, 0.5324, 0.8815], ["O", "4e", 0.2891, 0.0532, 0.8991], ["O", "4e", 0.3789, 0.1681, 0.3416]], "relaxed_in": "r²SCAN", "starting_structure": "a measured one from the Crystallography Open Database"}, "notes_on_the_results": {"notes": ["Electronic permittivity ε∞, with the ions held: 2.72 along b, and from 2.71 to 2.77 in the plane of a and c, with a mean of 2.73. Well below the gap and above the vibrations, the mean gives a refractive index of 1.654, and the birefringence is 0.019.", "Born charges in e, as means over directions, with their range over an element's sites: Be +1.90, Al +3.03, H +0.48, Si +3.20, O −1.83 to −1.42.", "Static permittivity, with the ions free and the cell held: 6.52 along b, and from 5.93 to 7.17 in the plane of a and c, with a mean of 6.54. Of the 3.81 that the ions add to the mean, 0.63 comes from the vibration at 395 cm⁻¹ (kinetic energy 61% O and 34% Al) and 0.31 from that at 442 cm⁻¹ (78% O and 11% Al). The polar vibrations' mean frequency, weighted by what each adds and taken over inverse squares, is 506 cm⁻¹. That leaves out those under 309 cm⁻¹, which together add only 0.04.", "Optical vibrations at Γ, without the longitudinal shift, run from 91 to 3711 cm⁻¹, and number 105. The lowest one's kinetic energy is 55% O, 22% Al and 20% Si, and the highest one's 94% H. With the field that a long polar wave brings, the highest frequency in any direction is 3711 cm⁻¹."]}, "run_times": {"this_calculation": ["VASP, r²SCAN finite-field permittivity and Born charges with their ground state (36 atoms, 32 k-points): 57 min on 16 vCPUs (Intel Xeon).", "VASP, r²SCAN forces in one displaced cell for Γ phonons, 54 runs (36 atoms, 30 k-points): 1.8 to 7.6 min each on 16 vCPUs, summing to 2.9 h.", "Together these used 61 vCPU-hours."]}}